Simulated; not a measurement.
{"formula": "TlF3", "space_group": "Pnma", "property": "Seebeck coefficient against doping and temperature", "of": {"carriers": "electrons"}, "method": {"name": "Boltzmann equation at a constant relaxation time, on HSE06's bands with spin–orbit coupling, as our own script fitted them to its levels and r²SCAN's", "program": "Our DFT code and BoltzTraP2 26.3.1", "known_error": "In our only tests with gaps over 1 eV in r²SCAN, on three oxides and TiCoSb, whose gaps reach 2.2 eV, it fell short of all 14 measured coefficients, typically by a third."}, "notes": ["BoltzTraP2 interpolated the bands from 107 k-points that symmetry leaves distinct, and misses further points near the edges by about 4 meV.", "Each mass is that of one parabolic band with as many electrons and the same conductivity or Seebeck coefficient.", "The values without an axis are for grains of all orientations side by side.", "While one sign of carrier conducts, the coefficient depends on how the relaxation time changes with energy, and not on its length. The second set of values has scattering in proportion to the density of states, which in doped crystals missed measurements by more, nearly always falling short, and sometimes had the wrong sign.", "The highest power factor is sought among the dopings of 10¹⁷ to 10²¹ per cm³ that give the coefficient the carriers' own sign, and leave the Fermi level within 0.5 eV of the gap.", "Doping only moves the Fermi level in the static crystal's bands, which is crude at 10²¹ per cm³. Phonon drag and polarons are left out, and whether the crystal can be so doped or so heated isn't calculated.", "The remaining notes are on the crystal's structure and ground state.", "The gap of a halide in r²SCAN is typically 25 to 35% too narrow, by our tests."], "caution": "Some of these results are doubtful; see the notes after them.", "structure": {"cell": {"a": 5.908, "b": 7.023, "c": 4.828}, "sites": [["Tl", "4c", 0.1296, 0.25, 0.04], ["F", "4c", 0.464, 0.25, 0.8682], ["F", "8d", 0.1627, 0.5675, 0.8405]], "relaxed_in": "r²SCAN", "starting_structure": "a measured one from the Crystallography Open Database"}, "values": {"net_doping_per_cm3": [1e+18, 1e+19, 1e+20, 1e+21], "seebeck_coefficient_microvolt_per_K": {"300 K": [-352, -167, -47, null], "600 K": [-442, -249, -90, null], "900 K": [-495, -300, -126, null]}, "seebeck_coefficient_with_scattering_by_density_of_states_microvolt_per_K": {"300 K": [-302, -128, -28, null], "600 K": [-393, -203, -58, null], "900 K": [-445, -251, -87, null]}, "seebeck_coefficient_by_axis_microvolt_per_K": {"a": {"300 K": [-351, -167, -47, null], "600 K": [-442, -248, -90, null], "900 K": [-495, -299, -126, null]}, "b": {"300 K": [-352, -167, -47, null], "600 K": [-442, -249, -90, null], "900 K": [-496, -300, -126, null]}, "c": {"300 K": [-352, -167, -47, null], "600 K": [-442, -249, -90, null], "900 K": [-496, -300, -126, null]}}, "conductivity_over_relaxation_time_1e18_per_ohm_m_s": {"300 K": [0.083, 0.83, 7.8, null], "600 K": [0.081, 0.81, 7.7, null], "900 K": [0.079, 0.79, 7.5, null]}, "conductivity_over_relaxation_time_by_axis_1e18_per_ohm_m_s": {"a": {"300 K": [0.085, 0.84, 7.8, null], "600 K": [0.082, 0.82, 7.7, null], "900 K": [0.08, 0.79, 7.6, null]}, "b": {"300 K": [0.084, 0.83, 7.8, null], "600 K": [0.081, 0.81, 7.7, null], "900 K": [0.079, 0.79, 7.6, null]}, "c": {"300 K": [0.082, 0.81, 7.7, null], "600 K": [0.08, 0.8, 7.6, null], "900 K": [0.078, 0.78, 7.5, null]}}, "fermi_level_above_the_conduction_band_bottom_eV": {"300 K": [-0.04, 0.04, 0.23, null], "600 K": [-0.13, 0.0, 0.21, null], "900 K": [-0.25, -0.06, 0.2, null]}, "conductivity_mass_in_electron_masses": {"300 K": [0.34, 0.34, 0.36, null], "600 K": [0.35, 0.35, 0.37, null], "900 K": [0.36, 0.36, 0.37, null]}, "seebeck_mass_in_electron_masses": {"300 K": [0.33, 0.33, 0.34, null], "600 K": [0.33, 0.34, 0.34, null], "900 K": [0.34, 0.34, 0.35, null]}, "highest_power_factor_over_relaxation_time_1e10_W_per_m_K2_s": {"300 K": 2.4, "600 K": 6.6, "900 K": 12}, "doping_at_that_power_factor_per_cm3": {"300 K": 2e+19, "600 K": 5e+19, "900 K": 9e+19}, "seebeck_coefficient_at_that_power_factor_microvolt_per_K": {"300 K": -130, "600 K": -132, "900 K": -136}, "gap_of_these_bands_eV": 3.28}, "ground_state": {"method": "r²SCAN", "program": "our DFT code", "energy_above_hull_meV_per_atom": 0, "magnetic_order": "none"}, "notes_on_the_results": {"notes": ["The bands are r²SCAN's, corrected by a fit to HSE06's own levels at 52 k-points. Near the edges the fit misses a point that is left out of it by about 17 meV, on average.", "The bands have a gap of 3.28 eV, against a gap of 2.00 eV in r²SCAN with spin–orbit coupling.", "Within 0.3 eV of their bottom, the conduction bands have minima at Γ (one valley). Near the valence band's top the fit misses one of HSE06's own levels by 46 meV.", "A null Seebeck coefficient at one doping is where the Fermi level would lie over 0.5 eV beyond the gap, which wasn't calculated.", "The remaining notes are on the crystal's structure and ground state.", "Only estimates put some other structures of this formula higher, so one may still be lower. They rest partly on a stored DFT result in VASP's r²SCAN, shifted by a fit to the scale of our DFT code's r²SCAN, and partly on a structure that a learned potential relaxed, and DFT didn't."]}, "run_times": {"this_property": ["Our DFT code, r²SCAN+SOC single point with band energies, 5 runs (16 atoms, 48 k-points): from 10 s (bands at 45 k-points) to 29 s (bands at 100 k-points) on 16 vCPUs (AMD EPYC), summing to 80 s.", "Gaussian-process model of a hybrid's correction to the bands, 4 runs: 1 to 2 s each on 4 vCPUs (AMD EPYC), summing to 6 s.", "Our DFT code, HSE06+SOC single point with band energies, 3 runs (16 atoms, 24 k-points, light settings): from 53 s (bands at 12 k-points) to 89 s (bands at 18 k-points) on 16 vCPUs (AMD EPYC), summing to 3.6 min.", "BoltzTraP2, band interpolation and Boltzmann transport (16 atoms, 23 bands, 107 irreducible k-points): 7 s on 4 vCPUs (AMD EPYC).", "BoltzTraP2, band interpolation and search for valleys (16 atoms, 23 bands, 107 irreducible k-points): 3 s on 4 vCPUs (AMD EPYC).", "Together these used 79 vCPU-minutes."]}}